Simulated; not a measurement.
{"formula": "Ni5RhIn3Sn3", "space_group": "Pmm2", "property": "relaxed structure and formation energy", "method": {"name": "r²SCAN", "program": "dft", "known_error": "On alloys and other crystals with few anions or none in our tests, it missed measured formation enthalpies by 0.05 eV per atom and volumes by 1.5% on average. Its competing phases and elements may have used any of our builds. Put on one zero, their energies agreed within 0.13 meV per atom in nine of ten, but about one magnetic run in fifty ended in another state."}, "notes": ["A learned potential took the relaxation's first steps, and DFT finished it. No distortion of lower symmetry was looked for, except any that an order of spins or orbitals brings, so the crystal may be unstable against one.", "The values with spin–orbit coupling rest on a further run, with no atom moved. All the others leave it out.", "The hull is built from a list of measured and predicted phases of these elements, in the same method. Most of those were relaxed by a learned potential and then loosely by DFT, which in a few left the potential's cell as it was.", "In our tests the cohesive energies of 22 transition metals missed by 0.4 eV per atom on average, and a compound carries its elements' errors in proportion.", "The states at the Fermi level are averaged over about 0.1 eV.", "A label such as Ni1 counts that element's sites, in the structure's order.", "Our list of phases has no other structure of this formula, so none was compared.", "r²SCAN puts grey tin, the reference for Sn, about 0.1 eV per atom too far below white tin, the metal (against the real difference in Mehl et al., arXiv:2010.07168). So a metal's formation energy can be about 0.1 eV too high for each Sn atom, as our fit to measured intermetallics also finds, with a wide scatter. That changes its energy above the hull only where elemental Sn is a competing phase."], "structure": {"cell": {"a": 4.387, "b": 5.227, "c": 9.126}, "sites": [["Ni", "1a", 0, 0, 0], ["Ni", "2g", 0, 0.2473, 0.2437], ["Ni", "2g", 0, 0.2486, 0.7564], ["Rh", "1b", 0, 0.5, 0.5017], ["In", "1c", 0.5, 0, 0.1644], ["In", "1c", 0.5, 0, 0.8375], ["In", "1d", 0.5, 0.5, 0.3245], ["Sn", "1a", 0, 0, 0.4971], ["Sn", "1b", 0, 0.5, 0.002], ["Sn", "1d", 0.5, 0.5, 0.6729]], "relaxed_in": "r²SCAN", "before_relaxation": {"source": "a calculated one, made by putting other elements into a structure from the Materials Project or the Crystallography Open Database and relaxing it with the learned potential PET-OMat", "space_group": "Pmm2", "cell": {"a": 4.423, "b": 5.279, "c": 9.221}, "sites": [["Ni", "1a", 0, 0, 0], ["Ni", "2g", 0, 0.2472, 0.2446], ["Ni", "2g", 0, 0.2495, 0.7571], ["Rh", "1b", 0, 0.5, 0.5026], ["In", "1c", 0.5, 0, 0.1639], ["In", "1c", 0.5, 0, 0.837], ["In", "1d", 0.5, 0.5, 0.3265], ["Sn", "1a", 0, 0, 0.4985], ["Sn", "1b", 0, 0.5, 0.0031], ["Sn", "1d", 0.5, 0.5, 0.6738]]}}, "values": {"formation_energy_eV_per_atom": -0.255, "energy_above_hull_meV_per_atom": 34, "cohesive_energy_eV_per_atom": 4.06, "band_gap_eV": 0.0, "states_at_fermi_level_per_eV_per_atom": 0.52, "unenhanced_sommerfeld_coefficient_mJ_per_K2_per_mol_of_atoms": 1.23, "density_g_per_cm3": 8.7, "volume_Å3_per_atom": 17.44, "magnetic_order": "none", "formation_energy_with_spin_orbit_eV_per_atom": -0.255, "band_gap_with_spin_orbit_eV": 0.0, "states_at_fermi_level_with_spin_orbit_per_eV_per_atom": 0.52, "dimensions_of_bonding": 3, "is_polar": true, "nearest_neighbours_Å": {"Ni–Ni": 2.57, "Ni–Sn": 2.57, "Rh–Sn": 2.61, "Ni–In": 2.65}, "neighbours": {"Ni1": "4 Ni (2 at 2.57 and 2 at 2.58 Å), 2 Sn at 2.61 Å and 4 In (2 at 2.65 and 2 at 2.66 Å)", "Ni2": "2 Sn at 2.57 and 2.65 Å, 3 Ni (1 at 2.57, 1 at 2.58 and 1 at 2.64 Å), 4 In (2 at 2.65 and 2 at 2.66 Å) and 1 Rh at 2.70 Å", "Ni3": "3 Ni (1 at 2.58, 1 at 2.60 and 1 at 2.63 Å), 4 Sn (1 at 2.60, 2 at 2.67 and 1 at 2.70 Å), 2 In at 2.65 Å and 1 Rh at 2.67 Å", "Rh": "4 Sn (2 at 2.61 and 2 at 2.69 Å), 4 Ni (2 at 2.67 and 2 at 2.70 Å) and 2 In at 2.72 Å", "In1": "6 Ni (4 at 2.65 and 2 at 2.66 Å) and 3 In (1 at 2.98 and 2 at 2.99 Å)", "In2": "6 Ni at 2.65 Å, 1 In at 2.98 Å and 2 Sn at 3.01 Å", "In3": "4 Ni at 2.66 Å, 2 Rh at 2.72 Å, 2 In at 2.99 Å and 1 Sn at 3.18 Å", "Sn1": "2 Rh at 2.61 Å and 4 Ni (2 at 2.65 and 2 at 2.70 Å)", "Sn2": "6 Ni (2 at 2.57, 2 at 2.60 and 2 at 2.61 Å)", "Sn3": "4 Ni at 2.67 Å, 2 Rh at 2.69 Å and 3 In (2 at 3.01 and 1 at 3.18 Å)"}, "shortest_distances_of_other_pairs_Å": {"Sn–Sn": 3.72}, "lowest_mixture_of_other_formulas": [{"formula": "Ni2InSn", "space_group": "Pmm2", "share_of_atoms": 0.614, "formation_energy_eV_per_atom": -0.242, "structure_is_from": "our own calculations"}, {"formula": "Ni3Sn2", "space_group": "Pnma", "share_of_atoms": 0.183, "formation_energy_eV_per_atom": -0.215, "structure_is_from": "the Materials Project"}, {"formula": "Rh5In6", "space_group": "P-3m1", "share_of_atoms": 0.145, "formation_energy_eV_per_atom": -0.512, "structure_is_from": "our own calculations"}, {"formula": "Rh3In3Sn4", "space_group": "Im-3m", "share_of_atoms": 0.059, "formation_energy_eV_per_atom": -0.452, "structure_is_from": "our own calculations"}], "energy_above_that_mixture_meV_per_atom": 34}, "notes_on_the_results": {"notes": ["The formation energy is relative to ferromagnetic fcc Ni, fcc Rh, tetragonal In and grey Sn.", "Weak moments appear on a coarse mesh of k-points, but not on the finest."]}, "run_times": {"relaxation_and_ground_state": ["r²SCAN single point, 7 runs (12 atoms): from 23 s (150 k-points, light settings) to 75 s (150 k-points, spin-polarised, light settings) on 4 vCPUs (AMD EPYC), summing to 5.5 min.", "r²SCAN single point, 5 runs: from 20 s (12 atoms, 432 k-points) to 49 s (12 atoms, 432 k-points, spin-polarised) on 16 vCPUs (AMD EPYC), summing to 2.9 min.", "r²SCAN relaxation (12 atoms, 180 k-points, spin-polarised, 6 steps): 46 s on 16 vCPUs (AMD EPYC).", "r²SCAN single point with band energies (12 atoms, 240 k-points, bands at 210 k-points): 28 s on 16 vCPUs (AMD EPYC).", "r²SCAN single point with density of states (12 atoms, 108 k-points, 864-point k-mesh for the density of states): 17 s on 16 vCPUs (AMD EPYC).", "r²SCAN+SOC single point with density of states (12 atoms, 108 k-points, 864-point k-mesh for the density of states): 61 s on 16 vCPUs (AMD EPYC).", "Together these used 1.8 vCPU-hours."]}}